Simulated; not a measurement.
{"series": "Permittivity and gap: a (hkl) superlattice of rutile TiO₂ and ZrO₂, with 2 and 1 planes of cations in turn, stress-free", "what_changes": "the layers' plane", "about": "These values are gathered from the members' own records, and the series may have further members that aren't given here. A pair of members is compared in the methods that have both. The methods disagree on it if two put it in opposite orders, each by more than any stated margin, and it's otherwise too close to tell if one is within that margin. Signs are counted likewise. A percentage is null where the mean size is within the margin. Agreement between methods doesn't show that they're right.", "quantities": [{"quantity": "1000 over the static permittivity normal to the layers", "methods_and_checks": ["DFT in VASP at 0 K, in small ordered cells, from structures that the learned potential PET-MAD proposed. Each functional has its own relaxations. A ferroelectric cell's permittivity is that of one frozen domain. So a dopant or strain that makes it more polar can lower it here, and yet raise it at room temperature, by bringing the Curie point nearer. No such permittivity has a check against measurements. Of the checks against measurements that bear on such cells, r²SCAN+rVV10 passed 1 and missed 2, as the members' records say. None was of a superlattice. Undoped rutile TiO₂ is much too soft here. Its permittivity in r²SCAN+rVV10 is about 270 along a and 440 along c, against a measured 90 and 167 at room temperature, and 115 and 251 at 4 K (Samara and Peercy). So it probably turns polar too readily with strain or dopants. In PBEsol even the stress-free crystal distorts, by its vibration at (½, ½, ¼), which the real one doesn't."], "members": [{"member": "(001)", "note": "Its own record lists a doubt.", "r²SCAN+rVV10": 9.5, "PBEsol": 8.8, "LDA": 10.1}, {"member": "(100)", "note": "By formal charges, its ions' shifts give a polarisation in µC/cm² of 21.4 in r²SCAN+rVV10, 24.7 in PBEsol and 19 in the LDA. Its own record lists a doubt.", "r²SCAN+rVV10": 16.9, "PBEsol": 17.1, "LDA": 17.0}, {"member": "(101)", "note": "Its own record lists a doubt.", "r²SCAN+rVV10": 10.6, "PBEsol": 9.2, "LDA": 10.3}, {"member": "(110)", "note": "Its own record lists a doubt.", "r²SCAN+rVV10": 13.5, "PBEsol": 12.3, "LDA": 12.2}], "agreement": {"margin": 0.4, "all methods": {"on_each_member's_sign": {"agree": 4, "disagree": 0}, "on_each_pair's_order": {"agree": 5, "disagree": 0, "too_close_to_tell": 1}}, "PBEsol against r²SCAN+rVV10": {"on_each_member's_sign": {"agree": 4, "disagree": 0}, "on_each_pair's_order": {"agree": 5, "disagree": 0, "too_close_to_tell": 1}, "mean_difference": -0.775, "mean_absolute_difference_as_percent_of_the_mean_size": 6.9, "mean_absolute_difference_in_changes_between_members_as_percent_of_their_mean_size": 21.1}, "LDA against r²SCAN+rVV10": {"on_each_member's_sign": {"agree": 4, "disagree": 0}, "on_each_pair's_order": {"agree": 5, "disagree": 0, "too_close_to_tell": 1}, "mean_difference": -0.225, "mean_absolute_difference_as_percent_of_the_mean_size": 4.6, "mean_absolute_difference_in_changes_between_members_as_percent_of_their_mean_size": 24.3}}}, {"quantity": "1000 over the mean static permittivity", "methods_and_checks": ["DFT in VASP at 0 K, in small ordered cells, from structures that the learned potential PET-MAD proposed. Each functional has its own relaxations. A ferroelectric cell's permittivity is that of one frozen domain. So a dopant or strain that makes it more polar can lower it here, and yet raise it at room temperature, by bringing the Curie point nearer. No such permittivity has a check against measurements. Of the checks against measurements that bear on such cells, r²SCAN+rVV10 passed 1 and missed 2, as the members' records say. None was of a superlattice. Undoped rutile TiO₂ is much too soft here. Its permittivity in r²SCAN+rVV10 is about 270 along a and 440 along c, against a measured 90 and 167 at room temperature, and 115 and 251 at 4 K (Samara and Peercy). So it probably turns polar too readily with strain or dopants. In PBEsol even the stress-free crystal distorts, by its vibration at (½, ½, ¼), which the real one doesn't."], "members": [{"member": "(001)", "note": "Its own record lists a doubt.", "r²SCAN+rVV10": 6.8, "PBEsol": 7.6, "LDA": 5.7}, {"member": "(100)", "note": "By formal charges, its ions' shifts give a polarisation in µC/cm² of 21.4 in r²SCAN+rVV10, 24.7 in PBEsol and 19 in the LDA. Its own record lists a doubt.", "r²SCAN+rVV10": 16.2, "PBEsol": 17.3, "LDA": 15.1}, {"member": "(101)", "note": "Its own record lists a doubt.", "r²SCAN+rVV10": 9.1, "PBEsol": 8.3, "LDA": 8.8}, {"member": "(110)", "note": "Its own record lists a doubt.", "r²SCAN+rVV10": 14.0, "PBEsol": 13.5, "LDA": 12.2}], "agreement": {"margin": 0.4, "all methods": {"on_each_member's_sign": {"agree": 4, "disagree": 0}, "on_each_pair's_order": {"agree": 6, "disagree": 0}}, "PBEsol against r²SCAN+rVV10": {"on_each_member's_sign": {"agree": 4, "disagree": 0}, "on_each_pair's_order": {"agree": 6, "disagree": 0}, "mean_difference": 0.15, "mean_absolute_difference_as_percent_of_the_mean_size": 6.9, "mean_absolute_difference_in_changes_between_members_as_percent_of_their_mean_size": 21.1}, "LDA against r²SCAN+rVV10": {"on_each_member's_sign": {"agree": 4, "disagree": 0}, "on_each_pair's_order": {"agree": 6, "disagree": 0}, "mean_difference": -1.07, "mean_absolute_difference_as_percent_of_the_mean_size": 9.3, "mean_absolute_difference_in_changes_between_members_as_percent_of_their_mean_size": 13.6}}}, {"quantity": "the permittivity between fields of ±1 MV/cm normal to the layers", "methods_and_checks": ["DFT in VASP at 0 K, in small ordered cells, from structures that the learned potential PET-MAD proposed. Each functional has its own relaxations. Of the checks against measurements that bear on such cells, r²SCAN+rVV10 passed none and missed 1, as the members' records say. None was of a superlattice."], "members": [{"member": "(001)", "note": "Its own record lists a doubt.", "r²SCAN+rVV10": 106.0, "PBEsol": 114.0, "LDA": 98.4}, {"member": "(100)", "note": "Its own record lists a doubt.", "r²SCAN+rVV10": 58.6, "PBEsol": 58.6, "LDA": 58.5}, {"member": "(101)", "note": "Its own record lists a doubt.", "r²SCAN+rVV10": 93.8, "PBEsol": 105.0, "LDA": 95.0}, {"member": "(110)", "note": "Its own record lists a doubt.", "r²SCAN+rVV10": 72.9, "PBEsol": 80.5, "LDA": 79.4}], "agreement": {"margin": 3.0, "all methods": {"on_each_member's_sign": {"agree": 4, "disagree": 0}, "on_each_pair's_order": {"agree": 6, "disagree": 0}}, "PBEsol against r²SCAN+rVV10": {"on_each_member's_sign": {"agree": 4, "disagree": 0}, "on_each_pair's_order": {"agree": 6, "disagree": 0}, "mean_difference": 6.7, "mean_absolute_difference_as_percent_of_the_mean_size": 8.1, "mean_absolute_difference_in_changes_between_members_as_percent_of_their_mean_size": 20.8}, "LDA against r²SCAN+rVV10": {"on_each_member's_sign": {"agree": 4, "disagree": 0}, "on_each_pair's_order": {"agree": 6, "disagree": 0}, "mean_difference": 0.0, "mean_absolute_difference_as_percent_of_the_mean_size": 4.6, "mean_absolute_difference_in_changes_between_members_as_percent_of_their_mean_size": 26.7}}}, {"quantity": "the gap, in eV", "methods_and_checks": ["DFT in VASP at 0 K, in small ordered cells, from structures that the learned potential PET-MAD proposed. Each functional has its own relaxations, but for the hybrids and any G₀W₀, which are on the r²SCAN+rVV10 structures. Of the checks against measurements that bear on such cells, HSE06 passed 1 and missed none, as the members' records say. None was of a superlattice."], "members": [{"member": "(001)", "note": "Its own record lists a doubt.", "r²SCAN+rVV10": 2.56, "PBEsol": 2.23, "LDA": 2.16, "HSE06": 3.78, "dielectric-dependent hybrid": 3.54}, {"member": "(100)", "note": "Its own record lists a doubt.", "r²SCAN+rVV10": 2.58, "PBEsol": 2.22, "LDA": 2.16, "HSE06": 3.76, "dielectric-dependent hybrid": 3.59}, {"member": "(101)", "note": "Its own record lists a doubt.", "r²SCAN+rVV10": 2.58, "PBEsol": 2.23, "LDA": 2.15, "HSE06": 3.78, "dielectric-dependent hybrid": 3.59}, {"member": "(110)", "note": "Its own record lists a doubt.", "r²SCAN+rVV10": 2.61, "PBEsol": 2.24, "LDA": 2.17, "HSE06": 3.81, "dielectric-dependent hybrid": 3.7}], "agreement": {"margin": 0.02, "all methods": {"on_each_member's_sign": {"agree": 4, "disagree": 0}, "on_each_pair's_order": {"agree": 0, "disagree": 0, "too_close_to_tell": 6}}, "PBEsol against r²SCAN+rVV10": {"on_each_member's_sign": {"agree": 4, "disagree": 0}, "on_each_pair's_order": {"agree": 0, "disagree": 0, "too_close_to_tell": 6}, "mean_difference": -0.352, "mean_absolute_difference_as_percent_of_the_mean_size": 13.6, "mean_absolute_difference_in_changes_between_members_as_percent_of_their_mean_size": 86.7}, "LDA against r²SCAN+rVV10": {"on_each_member's_sign": {"agree": 4, "disagree": 0}, "on_each_pair's_order": {"agree": 0, "disagree": 0, "too_close_to_tell": 6}, "mean_difference": -0.422, "mean_absolute_difference_as_percent_of_the_mean_size": 16.4, "mean_absolute_difference_in_changes_between_members_as_percent_of_their_mean_size": 86.7}, "HSE06 against r²SCAN+rVV10": {"on_each_member's_sign": {"agree": 4, "disagree": 0}, "on_each_pair's_order": {"agree": 3, "disagree": 0, "too_close_to_tell": 3}, "mean_difference": 1.2, "mean_absolute_difference_as_percent_of_the_mean_size": 46.5, "mean_absolute_difference_in_changes_between_members_as_percent_of_their_mean_size": 80.0}, "dielectric-dependent hybrid against r²SCAN+rVV10": {"on_each_member's_sign": {"agree": 4, "disagree": 0}, "on_each_pair's_order": {"agree": 3, "disagree": 0, "too_close_to_tell": 3}, "mean_difference": 1.02, "mean_absolute_difference_as_percent_of_the_mean_size": 39.6, "mean_absolute_difference_in_changes_between_members_as_percent_of_their_mean_size": 220.0}}}]}